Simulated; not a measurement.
{"formula": "HoRh", "space_group": "Pm-3m", "property": "relaxed structure and formation energy", "method": {"name": "r²SCAN", "program": "our DFT code", "known_error": "On compounds of trivalent lanthanides with 4f in the core in our tests, it missed measured volumes by 1.5% and five formation enthalpies by 0.1 eV per atom on average. Its competing phases and elements may have used one too. Put on one zero, their energies agreed within 0.13 meV per atom in nine of ten, but about one magnetic run in fifty ended in another state."}, "notes": ["A learned potential took the relaxation's first steps, and DFT finished it. No distortion of lower symmetry was looked for, except any that an order of spins or orbitals brings, so the crystal may be unstable against one.", "The hull is built from a list of measured and predicted phases of these elements, in the same method. Most of those were relaxed by a learned potential and then loosely by DFT, which in a few left the potential's cell as it was.", "The states at the Fermi level are averaged over about 0.1 eV.", "Ho is calculated as trivalent, with its 4f electrons held in the core, so their moment and levels are left out. Its PAW file is pslibrary's, regenerated with an added f projector that was set by agreement with VASP."], "values": {"formation_energy_eV_per_atom": -0.972, "energy_above_hull_meV_per_atom": 0, "band_gap_eV": 0.0, "states_at_fermi_level_per_eV_per_atom": 0.41, "unenhanced_sommerfeld_coefficient_mJ_per_K2_per_mol_of_atoms": 0.97, "density_g_per_cm3": 11.51, "volume_Å3_per_atom": 19.33, "magnetic_order_without_4f_moments": "none", "dimensions_of_bonding": 3, "is_polar": false, "nearest_neighbours_Å": {"Ho–Rh": 2.93}, "neighbours": {"Ho": "8 Rh at 2.93 Å and 6 Ho at 3.38 Å", "Rh": "8 Ho at 2.93 Å and 6 Rh at 3.38 Å"}, "lowest_mixture_of_other_formulas": [{"formula": "Ho6Rh5", "space_group": "Cmmm", "share_of_atoms": 0.786, "formation_energy_eV_per_atom": -0.881, "structure_is_from": "Alexandria"}, {"formula": "HoRh2", "space_group": "Fd-3m", "share_of_atoms": 0.214, "formation_energy_eV_per_atom": -0.816, "structure_is_from": "the Materials Project"}], "energy_above_that_mixture_meV_per_atom": -105}, "measured": ["Measured at an unlisted temperature: a = 3.377 Å (Chamard-Bois et al., Solid State Communications 10, 685, 1972; COD 1523385). The relaxed volume is 0.4% larger.", "Measured: formation enthalpy -174 kJ/mol (298 K, high temperature calorimetry).", "Measured: volume 19.44 Å³/atom (diffraction).", "Measured: volume 19.26 Å³/atom (diffraction)."], "structure": {"cell": {"a": 3.381}, "sites": [["Ho", "1a", 0, 0, 0], ["Rh", "1b", 0.5, 0.5, 0.5]], "relaxed_in": "r²SCAN", "before_relaxation": {"source": "a measured one from the Crystallography Open Database", "space_group": "Pm-3m", "cell": {"a": 3.377}, "sites": [["Ho", "1a", 0, 0, 0], ["Rh", "1b", 0.5, 0.5, 0.5]]}}, "notes_on_the_results": {"notes": ["The formation energy is relative to hcp Ho (with weak ferromagnetic 5d moments in r²SCAN; another order or stacking of that metal may lie slightly lower) and fcc Rh.", "Learned potentials relaxed some other structures of this formula and put them higher, and DFT didn't calculate them. The nearest is in space group Cmcm, and is estimated to lie about 90 meV per atom higher.", "The relaxed crystal is itself among the listed phases, one from the Materials Project, and the Materials Project or the COD lists a sample in its space group.", "Formation energies here have false steps from one lanthanide to the next. The energy above the hull mostly cancels these steps. These calculations overstate the lanthanides' contraction. In our r²SCAN tests against measured cells, insulators' volumes were typically 2% too large with Pr or Nd and 1 to 2% too small with Dy to Tm, against 0.5% too large with Y, La or Lu.", "No lower state came from starting with parallel spins. The first, coarse run had moments, which died in the relaxation.", "In r²SCAN the crystal came out without moments, but a metal with much Ho can have a lower state with weak 5d moments, as the element has. Its formation energy, and any height above the hull, would then be slightly too high."]}, "run_times": {"relaxation_and_ground_state": ["Our DFT code, r²SCAN single point, 4 runs (2 atoms): from 4 s (256 k-points, spin-polarised) to 6 s (1,372 k-points, spin-polarised, light settings) on 4 vCPUs (AMD EPYC), summing to 19 s.", "Our DFT code, r²SCAN relaxation, 3 runs (2 atoms): from 8 s (5,488 k-points, 4 steps) to 9 s (2,916 k-points, spin-polarised, 4 steps) on 4 vCPUs (AMD EPYC), summing to 26 s.", "Our DFT code, r²SCAN single point with band energies (2 atoms, 1,024 k-points, bands at 190 k-points): 6 s on 4 vCPUs (AMD EPYC).", "Together these used 3.4 vCPU-minutes."]}}